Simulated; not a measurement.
{"formula": "Sc4O4S3", "space_group": "Amm2", "property": "surface energy and band edges", "of": {"face": "(1 0 2)", "terminations": ["O, with Sc at 0.58 Å beneath it as cut", "S, with O at 0.63 Å beneath it as cut"]}, "method": {"name": "r²SCAN on a slab", "program": "dft"}, "notes": ["The cut breaks 17.7 Sc–S (2.81 to 3.02 Å) and 5.9 Sc–O (2.09 to 2.11 Å) bonds per nm², for the two new faces together.", "The slab's two sides differ, so its energy and stress are their means, and any pair of numbers is in the order of the terminations.", "The slab is bare and stoichiometric. A learned potential (PET-OMat) chose its cut.", "The remaining notes are on the crystal's structure and ground state.", "The gap in r²SCAN is typically 20 to 30% too narrow, by our tests."], "caution": "Some of these results are doubtful; see the notes after them.", "structure": {"cell": {"a": 7.825, "b": 3.513, "c": 11.323}, "sites": [["Sc", "2a", 0, 0, 0], ["Sc", "2b", 0.5, 0, 0.0134], ["Sc", "4c", 0.2381, 0, 0.677], ["O", "2a", 0, 0, 0.5928], ["O", "2b", 0.5, 0, 0.6139], ["O", "4c", 0.2459, 0, 0.0767], ["S", "2a", 0, 0, 0.3191], ["S", "4c", 0.3642, 0, 0.3436]], "relaxed_in": "r²SCAN", "starting_structure": "a calculated one from the Alexandria database", "slab": {"atoms": 55, "thickness_A": 22.9, "surface_cell": {"a": 3.51, "b": 9.82, "gamma": 79.7}}}, "values": {"mean_surface_energy_J_per_m2": null, "ionisation_energy_eV": null, "electron_affinity_eV": null}, "ground_state": {"method": "r²SCAN", "program": "dft", "energy_above_hull_meV_per_atom": 52, "magnetic_order": "none"}, "notes_on_the_results": {"notes": ["As cut, the slab has an electric field inside, from a polar cut or from charge that passes between its sides, and it wasn't relaxed. Another termination of this face needn't have one. Such a field tilts a slab's levels, and makes its energy depend on its thickness. So its figures are unreliable, and none is given as a value."], "on_the_method": {"known_error": "None applies, since it gives no value."}}, "run_times": {"this_property": ["The learned potential PET-OMat, first guess at the structure, which DFT may not use (11 atoms): 7 s on 4 vCPUs (Intel Xeon).", "The learned potential PET-OMat, screening and relaxations of candidate slabs, 4 runs (at most 128 atoms): from 1.8 min (1 face) to 6.1 min (13 faces) on 16 vCPUs, summing to 12 min.", "r²SCAN single point, 22 runs: from 9 s (22 atoms, 96 k-points) to 9.2 min (110 atoms, 48 k-points, cell with vacuum) on 16 vCPUs, summing to 40 min.", "r²SCAN single point, 11 runs: from 12 s (11 atoms, 144 k-points) to 1.7 min (44 atoms, 12 k-points, cell with vacuum) on 4 vCPUs (Intel Xeon), summing to 6.5 min.", "r²SCAN relaxation in a fixed cell, 7 runs (cell with vacuum): from 24 s (44 atoms, 10 k-points, 7 steps) to 4.0 min (110 atoms, 12 k-points, 8 steps) on 16 vCPUs, summing to 11 min.", "r²SCAN single point with band energies, 2 runs (66 atoms, 12 k-points, bands at 23 k-points, cell with vacuum): 49 to 53 s each on 16 vCPUs (AMD EPYC).", "r²SCAN single point with band energies, 2 runs (11 atoms, bands at 1 k-point): 8 s (81 k-points) and 8 s (48 k-points) on 4 vCPUs (Intel Xeon).", "HSE06 single point with band energies (11 atoms, 81 k-points, bands at 7 k-points): 17 s on 16 vCPUs (AMD EPYC).", "HSE06 single point, 3 runs (cell with vacuum): from 65 s (44 atoms, 8 k-points) to 3.7 min (66 atoms, 9 k-points) on 16 vCPUs, summing to 6.0 min.", "Together these used 19 vCPU-hours.", "These runs were for 8 cuts of its faces together."]}}